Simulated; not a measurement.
{"formula": "HfTiO4", "space_group": "P-1", "property": "thermal expansion", "method": {"name": "the quasi-harmonic approximation to first order (Grüneisen's relation), by finite displacements in r²SCAN", "program": "The DFT code for the forces and stresses, with our own scripts for the phonons and their sums", "known_error": "In our test of r²SCAN on 31 insulators without moments, mostly simple and all bonded in three dimensions, the mean coefficient near 300 K was typically 9% from the measured one, and nine in ten were within 20%, while the seven whose axes were compared, all uniaxial, were typically 1 × 10⁻⁶/K off along an axis and 4 at worst, which a crystal that expands more may exceed."}, "notes": ["The phonons are frozen waves at 4 special wavevectors, in supercells of up to 48 atoms, with the crystal pulled and pushed by up to 0.8%.", "The modes and the stiffness are kept as at 0 K, so above 300 K a real crystal's coefficient usually rises further than these do.", "The full quasi-harmonic approximation, which lets the crystal soften as it swells, tends to overshoot in insulators. Here the full approximation takes each frequency as a straight line in the strain. In our test on seven cubic crystals, a fifth to a third of its rise over the first-order value came from that simplification.", "The listed modes are at the volume of 0 K, and their Grüneisen parameters are for pressure from all sides. A single mode's is less sure than a group's, above all at a low frequency.", "Left out are defects, melting and other changes of phase, and any anharmonicity beyond the modes' shift with strain.", "A mean coefficient is over the directions, and at one temperature unless a range is named. The bulk moduli are Reuss's bound. Those at 0 and 300 K are the static lattice's at those temperatures' volumes, so they have only the softening that comes from swelling. The modes are grouped by frequency, and their Grüneisen parameters are weighted by heat capacity. Those, the thermal pressures and any compliances are at the volume of 0 K with zero-point motion, and the mean coefficient is the thermal pressure over three times the modulus there.", "Wavevectors q are in the reciprocal axes of the conventional cell.", "The values leave out spin–orbit coupling.", "The remaining notes are on the crystal's structure and ground state.", "In a wide-gap oxide of Ti, V, Nb, Ta, Mo or W, the gap in r²SCAN is typically 0 to 15% below the measured edge of absorption, by our tests."], "structure": {"cell": {"a": 4.88, "b": 5.021, "c": 5.354, "alpha": 94.65, "beta": 92.22, "gamma": 94.22}, "sites": [["Hf", "2i", 0.0248, 0.2801, 0.2184], ["Ti", "2i", 0.473, 0.2427, 0.6911], ["O", "2i", 0.218, 0.0831, 0.8826], ["O", "2i", 0.2474, 0.5915, 0.0779], ["O", "2i", 0.2557, 0.524, 0.5628], ["O", "2i", 0.291, 0.0434, 0.3849]], "relaxed_in": "r²SCAN", "starting_structure": "an ordered model of a disordered alloy, made by putting other elements into a structure from the Materials Project or the Crystallography Open Database and relaxing it with the learned potential PET-OMat"}, "values": {"mean_linear_expansion_at_300_K_1e-6_per_K": 5.2, "expansion_by_axis_at_300_K_1e-6_per_K": {"a": -3.1, "b": 4.1, "c": 11.6}, "principal_expansions_at_300_K_1e-6_per_K": [-9.0, -0.9, 25], "mean_linear_expansion_by_temperature_1e-6_per_K": {"100 K": 1.7, "200 K": 3.9, "300 K": 5.2, "400 K": 5.8, "500 K": 6.2, "700 K": 6.6, "1000 K": null, "1300 K": null}, "mean_linear_expansion_from_300_to_1000_K_1e-6_per_K": null, "fully_quasi_harmonic_expansion_at_300_K_1e-6_per_K": 5.6, "mean_gruneisen_parameter_at_300_K": 0.91, "mean_frequency_by_third_of_the_modes_cm-1": {"lowest": 165, "middle": 364, "highest": 618}, "gruneisen_parameter_by_third_of_the_modes": {"lowest": 0.8, "middle": 1.1, "highest": 0.9}, "part_of_mean_expansion_by_third_of_the_modes_1e-6_per_K": {"lowest": 1.8, "middle": 2.1, "highest": 1.2}, "thermal_pressure_at_300_K_MPa_per_K": 2.6, "zero_point_swelling_percent_of_volume": 0.59, "volume_at_300_K_Å3_per_atom": 10.95, "density_at_300_K_g_per_cm3": 7.34, "static_bulk_modulus_GPa": 170, "bulk_modulus_at_0_K_GPa": 166, "bulk_modulus_at_300_K_GPa": 165, "heat_capacity_at_constant_pressure_at_300_K_J_per_K_mol_atoms": 18.6, "specific_heat_at_300_K_J_per_g_K": 0.385, "calculated_wavevectors": [{"at": "q = (0, 0, 1/4)", "percent_of_zone": 25.0, "modes_as_cm-1_and_gruneisen_parameter": [[37, 1.8], [50, 2.2], [91, 0.6], [111, 0.2], [123, 2.4], [131, 0.8], [163, -2.6], [166, 1.7], [200, 0.91], [213, 0.26], [247, 1.05], [252, 0.92], [278, 0.25], [288, 2.01], [305, 1.16], [336, 0.96], [345, 0.54], [357, 0.55], [362, 0.89], [376, 0.54], [380, 0.97], [432, 1.09], [451, 1.32], [467, 1.47], [477, 1.46], [517, 0.45], [534, 1.02], [544, 1.11], [572, 1.02], [597, 1.1], [634, 1.21], [656, 1.1], [676, 0.8], [703, 0.71], [758, 0.75], [790, 0.76]]}, {"at": "q = (0, 1/2, −1/4)", "percent_of_zone": 25.0, "modes_as_cm-1_and_gruneisen_parameter": [[82, -1.2], [97, 2.3], [118, 0.9], [122, -0.3], [145, 0.8], [152, -0.2], [159, 0.7], [208, 1.47], [220, 1.79], [229, 0.65], [233, 2.06], [256, 1.12], [266, 1.45], [283, 2.27], [296, 1.19], [323, 0.45], [341, 0.3], [358, 0.62], [362, 1.13], [371, 0.67], [408, 1.66], [434, 0.7], [447, 1.07], [460, 1.48], [479, 1.05], [514, 0.84], [520, 0.94], [540, 1.15], [544, 0.9], [576, 0.87], [606, 1.23], [628, 1.07], [715, 0.46], [730, 0.98], [767, 0.57], [800, 0.8]]}, {"at": "q = (1/2, 0, −1/4)", "percent_of_zone": 25.0, "modes_as_cm-1_and_gruneisen_parameter": [[81, -1.6], [95, 0.9], [122, 0.6], [130, 0.8], [146, 0.3], [150, 1.2], [184, 0.9], [197, 0.22], [213, -0.55], [231, 1.67], [242, 1.43], [249, 1.12], [270, 0.84], [294, 0.53], [296, 0.81], [305, 1.55], [321, 1.49], [338, 1.39], [361, 1.05], [388, 0.84], [412, 1.04], [437, 0.91], [448, 0.82], [461, 1.79], [491, 1.03], [510, 0.94], [529, 1.23], [539, 1.06], [548, 0.87], [577, 1.08], [591, 0.95], [610, 0.94], [703, 0.64], [731, 0.76], [780, 0.81], [819, 0.74]]}, {"at": "q = (1/2, −1/2, 1/4)", "percent_of_zone": 25.0, "modes_as_cm-1_and_gruneisen_parameter": [[90, 0.6], [96, -0.9], [103, 1.0], [118, 1.6], [124, 1.2], [149, 0.6], [175, 1.11], [212, -0.01], [216, 0.31], [237, 0.74], [265, 2.02], [269, 0.2], [294, 1.15], [303, 0.84], [306, 1.39], [323, 0.93], [332, 1.55], [335, 1.69], [356, 0.52], [394, 1.66], [415, 1.75], [422, 1.45], [448, 1.29], [466, 1.02], [490, 1.08], [513, 1.02], [534, 1.02], [536, 1.71], [544, 0.89], [556, 0.48], [576, 0.52], [609, 0.71], [719, 1.01], [747, 0.78], [749, 0.68], [770, 0.67]]}]}, "measured": ["Measured on HfTiO4 (columbite-type (alpha-PbO2), disordered cations, Pbcn): bulk modulus 147 GPa (ceramic, 300 K, high-pressure x-ray diffraction).", "Measured on HfTiO4 (Pbcn): density 7.21 g/cm³."], "ground_state": {"method": "r²SCAN", "program": "dft", "energy_above_hull_meV_per_atom": 16, "magnetic_order": "none"}, "notes_on_the_results": {"notes": ["As a check, a set that samples the zone more coarsely (4 special wavevectors, in supercells of up to 24 atoms) gives a mean coefficient of 5.3 × 10⁻⁶/K and a mean Grüneisen parameter of 0.94. In one direction the two sets' coefficients differ by up to 1.3 × 10⁻⁶/K. Both sets were chosen from the lattice alone, since none of the learned potentials could guide the choice.", "By 1000 K its length in one direction has changed by over 1.7%, beyond which this first-order theory isn't trusted. At face value, and if the crystal stays solid, its mean coefficients in 10⁻⁶/K are 6.8 at 1000 K, 6.9 at 1300 K and an average of 6.4 from 300 to 1000 K, none of which is counted as a result.", "In the coarser set of wavevectors, the Grüneisen parameters of the groups of modes differ by up to 0.06, and their mean frequencies by up to 3%.", "Modes with a negative Grüneisen parameter cancel 7% of what the rest adds to the mean coefficient. In the coarser set that share is 11%.", "In so low a symmetry the expansion's principal directions needn't be the cell's axes. That of the lowest coefficient lies at 55° to a, 54° to b and 53° to c, and that of the highest at 82° to a, 57° to b and 40° to c. At the rate that holds at 300 K, α changes by −1.66°, β changes by −0.67° and γ changes by +0.07° for each 1000 K.", "In DFT the crystal has no imaginary mode at the wavevectors that were calculated for these numbers, at the volume that it has at rest. But in the learned potentials PET-OMAD, PET-MAD and PET-OMat, which relax the structure in place of DFT, the crystal has imaginary modes of 70i, 80i and 68i cm⁻¹ at rest or under a slight strain. None of the distortions that DFT tried, frozen in with nothing relaxed, lowers its energy noticeably. If it has a very soft mode after all, so few wavevectors miss what that adds.", "A separate calculation of its harmonic spectrum, by frozen waves, found no imaginary mode at its own wavevectors."]}, "run_times": {"this_property": ["The learned potential PET-OMAD, relaxation, and quasi-harmonic phonons in supercells (12-atom unit cell): 4.1 min on 4 vCPUs (AMD EPYC).", "The learned potential PET-MAD, relaxation, and quasi-harmonic phonons in supercells (12-atom unit cell): 5.2 min on 4 vCPUs (AMD EPYC).", "The learned potential PET-OMat, relaxation, and quasi-harmonic phonons in supercells (12-atom unit cell): 4.8 min on 4 vCPUs (AMD EPYC).", "The learned potential PET-MAD, search for soft phonons and shears in small supercells, with nothing relaxed (12-atom unit cell, 8 irreducible q-points): 46 s on 4 vCPUs (Intel Xeon).", "The learned potential PET-OMat, search for soft phonons and shears in small supercells, with nothing relaxed (12-atom unit cell, 8 irreducible q-points): 34 s on 4 vCPUs (Intel Xeon).", "r²SCAN single point, 868 runs: from 14 s (24 atoms, 160 k-points) to 50 s (48 atoms, 25 k-points) on 16 vCPUs (AMD EPYC), summing to 7.3 h.", "r²SCAN single point, 958 runs: from 16 s (12 atoms, 168 k-points) to 1.7 min (24 atoms, 48 k-points) on 4 vCPUs, summing to 12 h.", "Together these used 166 vCPU-hours."]}}